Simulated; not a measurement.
{"formula": "Sr6AmO8", "space_group": "Fm-3m", "property": "band gap", "method": {"name": "HSE06, without phonons or spin–orbit coupling", "program": "our DFT code", "known_error": "We have no test on such magnets, and in our tests on four magnetic dioxides of actinides HSE06 missed the measured gap by 0.3 eV on average."}, "notes": ["The least direct gap is taken within one spin.", "With americium this gap may depend on the code: in our one test, of its diiodide, VASP's was 0.4 eV narrower than our DFT code's.", "HSE06's band edges were sought on its k-mesh, at points where the ground state's bands lie at or near their edges, and where its own levels pointed to a narrower gap. So a place that symmetry doesn't fix is usually taken from those bands, and is only rough.", "Spin–orbit coupling, which is left out, splits a partly filled f shell, and may change this gap markedly.", "Coordinates of k are in the reciprocal axes of the conventional cell.", "The remaining notes are on the crystal's structure and ground state.", "Nearly all the compounds of Am from which the hull is built are copies of like elements' compounds, so a missing competing phase is likelier than usual.", "A partly filled 5f shell has several states in r²SCAN, and a calculation can end in one that is up to 0.1 eV per atom above the lowest, with another gap and another ranking of the magnetic orders. In our tests against measurement, r²SCAN bound trivalent americium too weakly, by about 0.8 eV for each Am atom, and tetravalent by 0.4. So it can make americium divalent where it really isn't.", "r²SCAN puts the filled 5f levels of americium too high and the empty ones too low, so the real gap may be much wider than r²SCAN's, as it was by 1.5 to 2 eV in our tests of three dioxides.", "r²SCAN can choose the wrong magnetic order, or give one to a crystal that really has none."], "caution": "The crystal's structure or ground state is in some doubt; see the notes after the results.", "values": {"band_gap_eV": 2.54, "gap_type": "indirect", "valence_top_at": "Γ", "conduction_bottom_at": "near k = (0.56, 0.56, 0)", "least_direct_gap_eV": 2.7, "least_direct_gap_at": "X", "band_gap_with_spin_orbit_eV": null}, "structure": {"cell": {"a": 10.257}, "sites": [["Sr", "24d", 0, 0.25, 0.25], ["Am", "4a", 0, 0, 0], ["O", "8c", 0.25, 0.25, 0.25], ["O", "24e", 0.2186, 0, 0]], "relaxed_in": "r²SCAN", "starting_structure": "a guess, made by putting other elements into another crystal's structure, with its cell estimated from like compounds, by learned potentials and a fit to DFT's volumes"}, "ground_state": {"method": "r²SCAN", "program": "our DFT code", "energy_above_hull_meV_per_atom": 39, "band_gap_eV": 0.86, "band_gap_with_spin_orbit_eV": 0.79, "magnetic_order": "ferromagnetic"}, "notes_on_the_results": {"notes": ["Both edges belong to the majority spin.", "HSE06 with spin–orbit coupling isn't set up here for magnets. The change that the coupling makes in r²SCAN would leave a gap of 2.46 eV, but what it does to this partly filled shell there needn't hold in HSE06.", "The remaining notes are on the crystal's structure and ground state.", "The ground state's moments on americium are the spins alone, without the orbital moments that spin–orbit coupling brings. The real moments on americium, and their order, may be quite different, or they may vanish.", "A distortion to a lower symmetry strains the crystal by up to 0.7% and shifts atoms by up to 0.05 Å, which is averaged out in the structure that is given."]}, "run_times": {"this_property": ["Our DFT code, HSE06 single point with band energies, 2 runs (15 atoms, 3×3×3 k-mesh, bands at 6 k-points, spin-polarised): 2.4 to 2.6 min each on 16 vCPUs.", "Our DFT code, PBEsol+U single point, 2 runs (15 atoms, 2×2×2 k-mesh, spin-polarised): 5 to 7 s each on 4 vCPUs (AMD EPYC).", "Our DFT code, PBEsol+U search for the lowest filling of the orbitals (15 atoms, 2×2×2 k-mesh, spin-polarised, light settings): 92 s on 4 vCPUs (Intel Xeon).", "Together these used 86 vCPU-minutes."]}}